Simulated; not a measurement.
{"formula": "CrSe2", "space_group": "P6_3/mmc", "property": "relaxed structure and formation energy", "method": {"name": "r²SCAN+rVV10", "program": "dft", "known_error": "On layered crystals in our tests, it missed measured formation enthalpies by 0.08 eV per atom and volumes by 1.9% on average. Its competing phases and elements may have used any of our builds. Put on one zero, their energies agreed within 0.13 meV per atom in nine of ten, but about one magnetic run in fifty ended in another state."}, "notes": ["A learned potential took the relaxation's first steps, and DFT finished it. No distortion of lower symmetry was looked for, except any that an order of spins or orbitals brings, so the crystal may be unstable against one.", "The hull is built from a list of measured and predicted phases of these elements, in the same method. Most of those were relaxed by a learned potential and then loosely by DFT, which in a few left the potential's cell as it was.", "In our tests the cohesive energies of 22 transition metals missed by 0.4 eV per atom on average, and a compound carries its elements' errors in proportion.", "The formation energy is relative to antiferromagnetic bcc Cr and trigonal Se.", "Its gap is called direct or indirect in the zone of the magnetic cell, which is 4 times as large as the crystal's primitive cell and folds its bands.", "Without a U, the gap in r²SCAN+rVV10 of a compound with moments on an open d shell can be several times too narrow.", "r²SCAN+rVV10 can choose the wrong magnetic order, or give one to a crystal that really has none."], "caution": "Some of these results are doubtful; see the notes after them.", "values": {"formation_energy_eV_per_atom": -0.545, "energy_above_hull_meV_per_atom": 150, "cohesive_energy_eV_per_atom": 3.6, "band_gap_eV": 0.36, "gap_is_direct": false, "least_direct_gap_eV": 0.56, "density_g_per_cm3": 5.75, "volume_Å3_per_atom": 20.23, "magnetic_order": "antiferromagnetic", "kind_of_order_is_decided_in_this_method": false, "net_moment_μB_per_formula_unit": 0.0, "dimensions_of_bonding": 2, "is_polar": false, "nearest_neighbours_Å": {"Cr–Se": 2.47}, "neighbours": {"Cr": "6 Se at 2.47 Å [CrSe₆ trigonal prism]", "Se": "3 Cr at 2.47 Å"}, "shortest_distances_of_other_pairs_Å": {"Cr–Cr": 3.3}, "lowest_mixture_of_other_formulas": [{"formula": "Cr2Se3", "space_group": "R-3", "share_of_atoms": 0.833, "formation_energy_eV_per_atom": -0.834, "structure_is_from": "the Materials Project"}, {"formula": "Se", "share_of_atoms": 0.167}], "energy_above_that_mixture_meV_per_atom": 150}, "measured": ["Measured on CrSe2 (1H (trigonal prismatic) monolayer, P63/mmc): band gap 0.75 eV (monolayer, film, nanostructure, scanning tunneling spectroscopy)."], "structure": {"cell": {"a": 3.3, "c": 12.868}, "sites": [["Cr", "2c", "1/3", "2/3", 0.25], ["Se", "4f", "1/3", "2/3", 0.628]], "relaxed_in": "r²SCAN+rVV10", "before_relaxation": {"source": "a guess, made by putting other elements into another crystal's structure, and relaxing or resizing it with learned potentials", "space_group": "P6_3/mmc", "cell": {"a": 3.271, "c": 14.572}, "sites": [["Cr", "2c", "1/3", "2/3", 0.25], ["Se", "4f", "1/3", "2/3", 0.6448]]}}, "notes_on_the_results": {"notes": ["Through its 6 Se, Cr shares edges with 6 Cr.", "The strongest bonds, judged by their lengths, form layers, and the shortest contact between those is Se–Se at 3.81 Å.", "Another structure of this formula, one from the Materials Project in space group P-3m1, lies 107 meV per atom below the crystal. That structure has a formation energy of −0.652 eV per atom and 20.2 Å³ per atom, and is listed with 3 atoms in its primitive cell. On its own mesh of k-points, that structure's gap is zero in r²SCAN+rVV10 (a full calculation may find another magnetic order, and a gap that differs by about 1 eV).", "The magnetic order is undecided, since the states that were compared may fill their orbitals differently.", "In its magnetic order, a distortion strains the crystal by up to 0.8% and shifts atoms by up to 0.05 Å, which is averaged out in the structure that is given."]}, "run_times": {"relaxation_and_ground_state": ["The learned potential PET-OMat, first guess at the structure, which DFT may not use (6 atoms): 7 s on 4 vCPUs (Intel Xeon).", "r²SCAN+rVV10 single point, 12 runs (6 atoms): from 9 s (363 k-points, light settings) to 13 s (484 k-points, spin-polarised, light settings) on 4 vCPUs (AMD EPYC), summing to 2.1 min.", "r²SCAN+rVV10 single point, 12 runs (spin-polarised, light settings): from 6 s (12 atoms, 162 k-points) to 29 s (24 atoms, 144 k-points) on 16 vCPUs (AMD EPYC), summing to 2.6 min.", "r²SCAN+rVV10 relaxation, 12 runs (spin-polarised): from 12 s (6 atoms, 363 k-points, 6 steps) to 60 s (24 atoms, 80 k-points, 8 steps) on 16 vCPUs (AMD EPYC), summing to 5.7 min.", "r²SCAN+rVV10 relaxation (6 atoms, 363 k-points, 8 steps): 13 s on 4 vCPUs (AMD EPYC).", "r²SCAN+rVV10 single point with band energies, 4 runs (24 atoms, 144 k-points, spin-polarised): from 30 s (bands at 10 k-points) to 67 s (bands at 88 k-points) on 16 vCPUs (AMD EPYC), summing to 2.8 min.", "Together these used 3.1 vCPU-hours."]}}